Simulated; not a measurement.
{"formula": "LiClO4", "space_group": "Pnma", "property": "band gap", "method": {"name": "HSE06, without phonons or spin–orbit coupling, but for the values that name the coupling", "program": "dft"}, "notes": ["Coordinates of k are in the reciprocal axes of the conventional cell."], "caution": "The crystal's structure or ground state is in some doubt; see the notes after the results.", "structure": {"cell": {"a": 8.653, "b": 6.776, "c": 4.826}, "sites": [["Li", "4a", 0, 0, 0], ["Cl", "4c", 0.1823, 0.25, 0.4642], ["O", "4c", 0.1301, 0.25, 0.7487], ["O", "4c", 0.3508, 0.25, 0.4545], ["O", "8d", 0.128, 0.0746, 0.3274]], "relaxed_in": "r²SCAN", "starting_structure": "a measured one from the Crystallography Open Database"}, "values": {"band_gap_eV": 8.35, "gap_type": "indirect", "valence_top_at": "zone-boundary point k = (0, 0.5, 0)", "conduction_bottom_at": "Γ", "least_direct_gap_eV": 8.39, "least_direct_gap_at": "Γ", "band_gap_with_spin_orbit_eV": 8.35}, "ground_state": {"method": "r²SCAN", "program": "dft", "energy_above_hull_meV_per_atom": 64, "band_gap_eV": 7.0, "magnetic_order": "none"}, "notes_on_the_results": {"notes": ["Spin–orbit coupling doesn't change the gap in r²SCAN on this structure, and so is taken not to change HSE06's.", "The remaining notes are on the crystal's structure and ground state.", "Learned potentials relaxed some other structures of this formula and put them higher, and DFT didn't calculate them, so one may still be lower."], "on_the_method": {"known_error": "In our tests on 19 crystals other than halides to which it gave over 6 eV, HSE06 missed the measured gap, mostly an edge of absorption, by 0.65 eV on average, and was usually too narrow."}}, "run_times": {"this_property": ["HSE06 single point with band energies (24 atoms, 24 k-points, bands at 5 k-points): 23 s on 16 vCPUs (AMD EPYC).", "r²SCAN+SOC single point with band energies (24 atoms, 36 k-points, with a search for the band edges over many further k-points): 14 s on 16 vCPUs (AMD EPYC).", "Together these used 9.9 vCPU-minutes.", "Of these, the runs added for a study of the band edges with spin–orbit coupling (methods run: r²SCAN+SOC) used 3.7 vCPU-minutes.", "A calculation may also rest on runs that weren't added for it."]}}